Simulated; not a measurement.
{"formula": "ZnMnPa2O8", "space_group": "C2", "property": "magnetic ordering temperature, exchange couplings and magnons", "method": {"name": "r²SCAN linear response, with a classical Monte Carlo", "program": "The DFT code and UppASD 6.0.2", "known_error": "On insulators it came within a fifth of the measured ordering temperature for 10 of 16 in our first test, but within a quarter for only 3 of 11 in a second, where it gave 0.5 to 5 times the measured one."}, "notes": ["These values belong to the calculated collinear order, which may well not be the real one, and another order would have others.", "The spins are turned slightly, with all the electrons free to relax, and the energy is mapped on E = −Σ J e·e over pairs of unit vectors, so a positive J favours parallel spins.", "The response is on a k-mesh of 81 points, with 252 empty bands and a smearing of 0.05 eV.", "The model leaves out anisotropy, which can hold a collinear order against a small gain.", "The Curie–Weiss temperature is much rougher than an ordering temperature, and can have the wrong sign where couplings compete.", "A coupling's neighbours are the number of such pairs that an atom of its first site has, on average.", "With the same couplings, quantum spins S would have mean-field and Curie–Weiss temperatures (S + 1)/S times as large as these classical ones.", "For Cr, Mn, Fe and Ni, r²SCAN's couplings are about 1.1 to 1.7 times too strong (judging by Alaei et al., arXiv:2504.15764). Classical spins order too low, which partly hides that in the temperature.", "The values leave out spin–orbit coupling.", "The remaining notes are on the crystal's structure and ground state.", "Few compounds of Pa have been made, so a missing competing phase is likelier than usual.", "r²SCAN can choose the wrong magnetic order, or give one to a crystal that really has none."], "caution": "Some of these results are doubtful; see the notes after them.", "values": {"neel_temperature_K": null, "mean_field_temperature_K": null, "curie_weiss_temperature_K": -7.5, "model_keeps_the_order": false, "magnon_bandwidth_meV": null, "mean_spins_with_what_they_induce_μB": {"Mn": 2.99}, "chief_couplings": [{"pair": "Mn–Mn", "distance_Å": 5.01, "neighbours": 2, "spins": "opposed", "J_meV": -1.09}, {"pair": "Mn–Mn", "distance_Å": 5.21, "neighbours": 2, "spins": "opposed", "J_meV": -0.12}, {"pair": "Mn–Mn", "distance_Å": 6.39, "neighbours": 4, "spins": "opposed", "J_meV": 0.26}, {"pair": "Mn–Mn", "distance_Å": 6.72, "neighbours": 2, "spins": "parallel", "J_meV": -0.12}, {"pair": "Mn–Mn", "distance_Å": 7.7, "neighbours": 2, "spins": "parallel", "J_meV": -0.15}]}, "structure": {"cell": {"a": 6.723, "b": 10.866, "c": 5.009, "beta": 129.81}, "sites": [["Zn", "2a", 0, 0, 0], ["Mn", "2b", 0, 0.819, 0.5], ["Pa", "2a", 0, 0.5306, 0], ["Pa", "2b", 0, 0.2647, 0.5], ["O", "4c", 0.1518, 0.697, 0.4145], ["O", "4c", 0.1657, 0.11, 0.8812], ["O", "4c", 0.2341, 0.3569, 0.0227], ["O", "4c", 0.234, 0.9283, 0.4781]], "relaxed_in": "r²SCAN", "starting_structure": "a calculated one from the Alexandria database"}, "ground_state": {"method": "r²SCAN", "program": "dft", "energy_above_hull_meV_per_atom": 63, "magnetic_order": "antiferromagnetic"}, "notes_on_the_results": {"notes": ["In this calculation it is an insulator.", "All of one atom's couplings add up to: Mn +0.82 meV. In such a sum each counts as positive where it favours this order. The model fades them out between 7 and 14 Å, and each sum is of the faded ones, though the chief couplings are given whole. In the model, parallel spins lie 1.4 meV per spin above this order, with the structure held.", "Cooled in UppASD, the model ends in a spiral or canted state, 1.1 meV per spin below this order. That gain is 72.5% of the cooled state's energy. In that state the Mn–Mn pairs at 6.39 Å that are opposed in this order have a mean cosine of +0.84, and the Mn–Mn pairs at 7.70 Å that are parallel in this order have a mean cosine of 0.00.", "In a classical Monte Carlo (UppASD) the cooled state orders at 5.7 K, against 11 K in mean field. Since that state isn't the collinear order that was calculated, neither of its temperatures is given as a value. Couplings from small turns may not hold so far from the calculated order, so they suggest only that turning some spins would lower it.", "In our tests this response put near neighbours' couplings up to about 4 meV too far in favour of the order that it started from. With couplings as weak as these, that can decide whether the order is stable, and raise its temperature and its magnons' energies and speeds.", "The remaining notes are on the crystal's structure and ground state.", "The crystal's relaxation began in space group I-4 with 12 atoms in the primitive cell, and didn't keep that symmetry.", "Without a U, the gap in r²SCAN of a compound with moments on an open d shell can be several times too narrow."]}, "run_times": {"this_property": ["r²SCAN single point (24 atoms, 60 k-points, spin-polarised, light settings): 27 s on 16 vCPUs (Intel Xeon).", "r²SCAN single point with exchange couplings (24 atoms, 81 k-points, spin-polarised): 10 min on 16 vCPUs (Intel Xeon).", "UppASD, classical Heisenberg Monte Carlo temperature scan with the model's ground state (2 spins and 76 couplings per cell, supercells of some thousands of spins): 57 s on 16 vCPUs (Intel Xeon).", "Together these used 3.1 vCPU-hours."]}}